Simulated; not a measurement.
{"formula": "HfRh2Au", "space_group": "P4/mmm", "property": "orbital make-up of the electronic states", "method": {"name": "r²SCAN, with Löwdin's projections of the states", "program": "our DFT code", "known_error": "In our tests on 61 crystals, our DFT code and VASP agreed within 0.05 eV on a centre and 1 point on a share nine times in ten, but another choice of orbitals often changes a share by 10 to 60% of itself, and typically moves a centre by 0.1 eV, or by 0.3 for an early metal's d and 0.7 for a metal's p."}, "notes": ["Our DFT code projects the states on free atoms' orbitals, made orthogonal by Löwdin's method, and our own script averages over energy, so counts and shares are approximate.", "A shell's centre is the mean energy of the middle 80% of its filled states, over all its element's atoms, and its marks are the means around their 10% and 90% points. Its count includes its share of the bonds, so a formally empty shell has one too.", "Energies are from the Fermi level, and states are counted down to −12 eV, or −17 for Hf 5d. A shell may have gaps between its marks, so its centre is a mean and needn't be a level. Weight in a distant band can pull a mark far out, and the centre too.", "Densities of states are of both spins, and are converged to about 5%, except beside narrow peaks and in dips. Those at the Fermi level are averaged over about 0.1 eV, so beside a steep edge they take in its tail.", "The rest of the states lies in shells that aren't named, such as most elements' outer s, or in no orbital, as between the atoms. Most metals' empty p shells aren't projected on, so their neighbours' counts and shares take in part of that weight.", "These states are calculated without spin–orbit coupling, which would split Au 5d and Hf 5d."], "caution": "The crystal's structure or ground state is in some doubt; see the notes after the results.", "structure": {"cell": {"a": 4.076, "c": 3.801}, "sites": [["Hf", "1a", 0, 0, 0], ["Rh", "2e", 0, 0.5, 0.5], ["Au", "1c", 0.5, 0.5, 0]], "relaxed_in": "r²SCAN", "starting_structure": "a calculated one from the Alexandria database"}, "values": {"filled_shells": {"Hf 5d": {"electrons_per_atom": 2.9, "centre_eV": -3.1, "lower_mark_eV": -6.0, "upper_mark_eV": -0.8}, "Rh 4d": {"electrons_per_atom": 8.4, "centre_eV": -2.32, "lower_mark_eV": -4.9, "upper_mark_eV": -0.7}, "Au 5d": {"electrons_per_atom": 9.5, "centre_eV": -5.21, "lower_mark_eV": -6.1, "upper_mark_eV": -2.4}}, "states_at_the_fermi_level_per_eV_per_atom": 0.67, "mean_states_per_eV_per_atom_in_ranges_from_the_fermi_level": {"−1.5 to 0 eV": 1.04, "−0.3 to 0 eV": 0.82, "0 to 0.3 eV": 0.53, "0 to 1.5 eV": 0.18}, "shares_at_the_fermi_level_percent": {"Rh 4d": 74, "Au 5d": 11, "Hf 5d": 6, "the rest": 9}, "states_at_the_fermi_level_per_eV_per_atom_of_its_element": {"Hf 5d": 0.17, "Rh 4d": 0.99, "Au 5d": 0.29}}, "ground_state": {"method": "r²SCAN", "program": "our DFT code", "energy_above_hull_meV_per_atom": 0, "magnetic_order": "ferromagnetic", "kind_of_order_is_decided_in_this_method": false}, "notes_on_the_results": {"notes": ["Within 1.5 eV of the Fermi level the density of states, per eV and atom and averaged over about 0.1 eV, is highest (1.47) at the lower end of that range. Within 1.5 eV of the Fermi level it is lowest (0.042) at +1.05 eV.", "The remaining notes are on the crystal's structure and ground state.", "The magnetic order is undecided, since the lowest states are too close to rank with confidence. DFT often gives a metal weak moments that the real one lacks, so this one's may not be real."]}, "run_times": {"this_property": ["Our DFT code, r²SCAN single point with density of states (4 atoms, 9×9×9 k-mesh, 4,352-point k-mesh for the density of states, spin-polarised): 54 s on 4 vCPUs (AMD EPYC)."]}}